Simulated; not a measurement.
{"formula": "AgCuCdSiS4", "space_group": "I-4", "property": "point defect", "of": {"defect": "N on S's site"}, "method": {"name": "r²SCAN supercell at one k-point, searched from several starting structures in PBEsol, corrected for its size, and set against HSE06's band edges", "program": "VASP 6.6.1, with our DFT code for the band edges and the permittivity, and pydefect 0.10.1 for the correction", "known_error": "Twenty-four acceptors' levels were 0.26 eV from measured ones on average, and mostly too deep, and localised holes were up to 0.8 eV too deep; formation energies were 0.5 eV off for Schottky and Frenkel pairs, nearly all in halides, and a like calculation of neutral oxygen vacancies was 0.8 eV off."}, "notes": ["Charges from +1 to −1 were calculated, in a supercell of 48 atoms whose images lie 10.3 Å apart. There, at one mean-value k-point, away from Γ, VASP relaxed nine defect structures with PBEsol, and then, with r²SCAN, the best at each charge that the defect held. A relaxation stops, often at its first step in the second functional, once it is predicted to gain under 4 meV more in the first or 8 meV in the second, and that gain is counted. One that runs out of steps may have up to 50 meV left. The size correction (after Kumagai and Oba) uses a static permittivity of 8.5 to 9.9 by axis.", "N₂ is taken as no richer than at 1000 K and 1 bar, and all else is at 0 K.", "Only the nearest neighbours are listed, so longer bonds may be left out.", "The remaining notes are on the crystal's structure and ground state.", "r²SCAN puts Cu's and Ag's filled d levels too high, so such a compound's gap is typically 0.6 to 1.1 eV too narrow, and can close."], "caution": "Some of these results are doubtful; see the notes after them.", "values": {"host_band_gap_eV": 2.12, "stable_charges": [0, -1], "further_charges_may_be_stable": true, "transition_levels": [{"charges": "0/-1", "above_valence_band_eV": 0.77, "below_conduction_band_eV": 1.35, "kind": "hole localised at the defect"}], "formation_energy_with_fermi_level_at_valence_band_top_eV": {"0": 2.77, "-1": 3.53}, "formation_energy_with_fermi_level_in_mid_gap_eV": 2.47, "growth_for_these_energies": {"favours_the_defect": "most", "chemical_potentials_from_elements_at_0_K_eV": {"N": -1.17, "S": -0.52}, "in_equilibrium_with": ["the phases into which the crystal would decompose, in its place", "elemental Ag", "solid Ag₂CdSiS₄ (structure by analogy)", "solid Cu₂CdSiS₄ from the Materials Project", "solid CdS from the Materials Project", "solid Si₃N₄ from the Materials Project", "solid Cu₃SiS₄ from Alexandria"]}, "unpaired_electrons": {"0": 1, "-1": 0}, "capture_of_a_carrier": {"charge_before": 0, "captures": "electron", "zero_phonon_line_eV": 1.35, "relaxation_energy_eV": 0.23, "mean_phonon_energy_meV": 51, "huang_rhys_factor": null, "classical_barrier_to_nonradiative_capture_eV": 1.33, "emission_peak_if_radiative_eV": 1.12, "emission_width_at_300_K_eV": 0.3}}, "structure": {"cell": {"a": 5.555, "c": 10.663}, "sites": [["Ag", "2a", 0, 0, 0], ["Cu", "2b", 0, 0, 0.5], ["Cd", "2c", 0, 0.5, 0.25], ["Si", "2d", 0, 0.5, 0.75], ["S", "8g", 0.1992, 0.2644, 0.6291]], "relaxed_in": "r²SCAN", "starting_structure": "a calculated one from the Open Quantum Materials Database"}, "ground_state": {"method": "r²SCAN", "program": "our DFT code", "energy_above_hull_meV_per_atom": 11, "magnetic_order": "none"}, "notes_on_the_results": {"notes": ["Aligned by the mean electrostatic potential, HSE06's valence-band top lies 0.68 eV below r²SCAN's, and its conduction-band bottom 0.16 eV above r²SCAN's, whose gap is 1.27 eV with the supercell's settings. Unless it is said below, a deep level stays put while those edges move, so its depth changes by that edge's shift.", "At the level (0/−1) the hole is localised on a single Cu (one with 1 N and 3 S neighbours). Its energy is taken from the orbital that it empties, in the distorted cell with that orbital filled, since r²SCAN would spread it out, and moves with the valence-band top from r²SCAN to HSE06. It isn't known whether the defect can turn positive, since no starting structure put a second hole into the first one's distortion.", "At a charge of −1, it has 1 Si at 1.67 Å, 1 Cu at 1.97 Å, 1 Cd at 2.21 Å and 1 Ag at 2.24 Å, where S had 1 Si at 2.14 Å, 1 Cu at 2.30 Å, 1 Ag at 2.53 Å and 1 Cd at 2.57 Å. At a charge of 0 the defect has the localised hole. 50% of its orbital is on one Cu, with 12% on one N and 11% on one Ag nearby. The Cu's bond to N, of 1.97 Å, shortens by 0.06 Å, and its 3 bonds to S, of 2.41 Å, change by between −0.07 and +0.33 Å. The Cu moves 0.33 Å relative to those neighbours.", "These energies put the crystal 11 meV per atom above its competing phases of other formulas, which is within the functional's error, so it is taken as level with them, which narrows the chemical potentials' range or fixes them.", "At a charge of 0 the defect can capture an electron from the conduction-band bottom, which frees 1.35 eV. The atoms then move, by 5.2 amu^½ Å in mass-weighted distance, and give 0.23 eV to phonons, so the emission peaks at 1.12 eV. Of that relaxation, 0.10 eV is the correction for the cell's size, mostly for the ions' polarisation beyond it. The motion and its forces are only those within the cell. By the forces that set off that motion, the phonons' mean energy is 51 meV, and so the Huang–Rhys factor is 4.5. That makes the band 0.26 eV wide at half its height in the cold, and 0.30 eV at 300 K. The two states' parabolas cross 1.3 eV up, which is the classical barrier to capture without light. Any error in HSE06's gap passes into these energies. Stiff modes rule the phonons' mean energy, and far softer ones the atoms' motion, so that Huang–Rhys factor can't be trusted. In our tests in GaN, this method's emission peaks were 0.15 to 0.9 eV too low."]}, "run_times": {"this_property": ["Our DFT code, r²SCAN single point (8 atoms, 4×4×4 k-mesh): 8 s on 4 vCPUs (AMD EPYC).", "Our DFT code, HSE06 single point with band energies (8 atoms, 5×5×5 k-mesh, bands at 1 k-point): 57 s on 16 vCPUs (AMD EPYC).", "Our DFT code, r²SCAN single point with band energies (8 atoms, 128 k-points, bands at 4 k-points): 10 s on 4 vCPUs (AMD EPYC).", "Our DFT code, r²SCAN DFPT Γ-point phonons, permittivity and Born charges with their ground state (8 atoms, 128 k-points, further k-points of its own for the field's response): 43 s on 16 vCPUs (AMD EPYC).", "pydefect, finite-size charge corrections, 13 runs: 2 to 4 s each on 4 vCPUs (AMD EPYC), summing to 33 s.", "Its runs, timed or not, include those on the perfect crystal, and any on an element, but not those behind its hull of competing phases."]}}